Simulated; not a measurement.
{"material": "amorphous SiO₂/largely crystalline HfO₂ with an oxide layer of 50% Dy and 50% Sr", "family": "dipole layers between amorphous silica and largely crystalline hafnia", "design": {"dopant": "Dy", "codopant": "Sr", "share": 50}, "added_cations_1e14_per_cm2": {"Dy": 3.63, "Sr": 3.63}, "method": "Learned potentials made this structure. NEP89 quenched the two films, and PET-MAD relaxed them, and then, with every mass set to 25 u, melted the middle of the stack at 5000 K, held it at 3200 K for 4.5 ps, cooled it to 1400 K in 9 ps and then to 100 K, and relaxed it. r²SCAN in our DFT code at 500 eV (PAW, Γ point, dipole correction) then relaxed it for up to 12 steps, towards 0.12 eV/Å. Atoms tagged 0 stayed where the potentials put them, and those tagged 2 moved as one body. The undoped stacks' and crystalline oxides' values were calculated beforehand in our DFT code, with the same PAW files. A threshold shift is the vacuum step of a blank, which is the same stack with a layer of HfO₂, less this stack's. The learned potential is poor for open 4f shells, so it melted Y in place of Dy, and only the DFT relaxation tells the two apart. There Dy is trivalent, with its 4f electrons held in the core, so their levels are left out of the gap.", "check_against_measurements": "This method missed its check: for six elements, differences between mean shifts were 0.32 V off, where 0.25 was allowed and predicting no change gives 0.44. That supports a large change's direction, and not its size. The other quantities are unchecked. Measured with Dy alone, in other stacks: about −0.25 V from a 1 nm cap, of which an unknown share reached the interface (Van Elshocht et al., Journal of Vacuum Science and Technology B 27, 209, 2009). Measured with Sr alone, in other stacks: the most negative of five caps of unknown dose (Kirsch et al., Applied Physics Letters, 2008), whose shifts were 0.25 to 0.6 V in size (Sivasubramani et al., VLSI Symposium 2007).", "limits": "There is no silicon channel, gate metal or fixed charge, and the layer was put at the interface by hand. The potentials have no explicit long-range electrostatics. PET-MAD's energies favour large dipoles more than r²SCAN's do, so it probably exaggerates differences between layers. The slab's free faces can set its gap. The melt's height is fixed by an assumed volume for each oxide, which the added thickness mostly repeats.", "note": "This is one small glass. Its step scatters from glass to glass by 0.6 to 1.2 V, depending on the layer, so only the mean of many is a prediction. A state's shares are as our DFT code divides it among the atoms, and another division would give other shares.", "caution": "Some of these results are doubtful; see the notes after them.", "zero_of_the_shifts": "The blank only adds HfO₂ to HfO₂, which should shift nothing, yet its vacuum step lies 0.26 ± 0.05 V from that of the stack with no layer, for an unknown cause. So the zero of these shifts is unsure by about that much, and those from the blank were mostly more negative than the measured ones.", "threshold_shift_of_all_cells_V": {"mean": -0.905, "standard_error": 0.085, "cells": 127, "mean_from_the_stack_with_no_layer": -0.65}, "r2SCAN": {"vacuum_step_hafnia_less_silica_eV": 0.416, "slab_gap_eV": 3.117, "highest_filled_state_shares": {"Si": 0.0, "O": 0.95, "Hf": 0.05, "Dy": 0.0, "Sr": 0.0}, "lowest_empty_state_shares": {"Si": 0.27, "O": 0.59, "Hf": 0.0, "Dy": 0.01, "Sr": 0.13}, "threshold_shift_V": -2.818, "largest_force_left_eV_per_angstrom": 0.099, "dopants": {"Dy": {"effective_coordination_number": 4.93, "oxygen_bond_angstrom": 2.233, "share_of_its_oxygens_on_Si": 0.44, "share_of_its_oxygens_on_Hf": 0.5}, "Sr": {"effective_coordination_number": 4.4, "oxygen_bond_angstrom": 2.503, "share_of_its_oxygens_on_Si": 0.38, "share_of_its_oxygens_on_Hf": 0.62}}, "Si_O_Si_bridges": 44, "oxygens_on_one_Si": 8, "O_O_bonds": 0}, "structure_from_the_learned_potentials": {"cell_angstrom": [10.5, 10.5, 29.0], "elements": "Si O O O O O Si Si Si O O Si O O O O Si O Si O O Si Si O O O Si O O Si O O Si Si O Si O Si O O Si Si Si O O O O O Si O O O O O O O O O Si O O O Si O Si O Si O O O Si O Hf Hf Hf O O O O O O O O O O O O Hf Hf Hf O O Hf Hf Hf O Hf Hf O Hf Hf O O O O O Hf O O O Hf Hf O Hf O O O Hf O Hf O O O O O O O O Hf O O O O O O Hf Hf Hf O Hf O O O O Dy Sr O Sr Dy O O Sr O O Sr O Dy O Dy O O O", "tags": "111000101110100101011000000101000111100011001001010100101011011010010101222211222112211111121122212121211122111121112212211112222212212122211122111111111111111111", "positions_angstrom": [[6.89, 8.162, 11.316], [9.371, 5.24, 9.754], [4.518, 10.245, 9.974], [1.648, 9.165, 5.607], [3.771, 7.743, 5.229], [7.476, 1.032, 5.87], [1.17, 4.367, 12.845], [8.667, 5.42, 8.284], [6.334, 5.25, 11.809], [1.718, 5.216, 14.107], [6.674, 3.94, 10.758], [5.131, 8.196, 6.016], [8.379, 8.179, 11.926], [7.151, 5.95, 8.164], [3.136, 3.356, 7.173], [0.931, 4.781, 17.978], [9.757, 3.975, 6.261], [6.49, 6.632, 10.947], [4.71, 3.02, 7.145], [4.626, 2.516, 11.392], [1.5, 4.616, 9.233], [0.182, 9.459, 6.223], [2.316, 7.725, 5.926], [6.136, 0.165, 7.893], [9.752, 8.157, 5.886], [8.655, 4.036, 7.45], [6.038, 0.501, 6.333], [1.984, 9.59, 10.079], [9.465, 2.635, 5.456], [0.444, 5.692, 10.076], [4.958, 1.707, 6.207], [1.26, 6.576, 5.506], [10.224, 6.617, 6.071], [3.458, 9.165, 10.54], [4.352, 3.426, 14.09], [5.725, 2.695, 10.215], [7.183, 5.312, 13.159], [5.891, 5.716, 7.175], [1.317, 1.88, 8.474], [0.708, 3.971, 6.978], [6.056, 10.423, 9.479], [4.02, 3.547, 12.513], [0.189, 0.71, 8.633], [9.818, 6.382, 7.642], [5.902, 8.787, 12.417], [0.458, 9.828, 7.799], [9.933, 0.17, 5.508], [6.64, 1.314, 10.204], [9.016, 1.282, 6.224], [10.492, 3.333, 13.259], [6.062, 6.858, 6.001], [10.24, 0.023, 10.072], [9.345, 1.273, 7.844], [4.539, 5.926, 8.066], [3.726, 7.685, 9.902], [2.402, 7.455, 7.536], [9.419, 8.317, 14.382], [9.585, 5.311, 5.333], [0.547, 8.997, 10.53], [0.485, 7.406, 10.015], [4.741, 8.423, 7.587], [3.372, 9.063, 12.131], [9.308, 9.056, 12.951], [5.104, 2.772, 8.689], [4.524, 8.995, 13.279], [5.697, 9.625, 5.51], [1.774, 3.389, 8.043], [0.676, 5.366, 11.632], [5.662, 4.224, 6.575], [4.72, 5.029, 12.155], [3.788, 7.325, 8.343], [6.887, 9.132, 9.99], [4.436, 4.418, 23.331], [7.936, 9.671, 23.349], [6.185, 1.754, 22.234], [7.936, 0.639, 21.956], [2.731, 7.263, 19.978], [8.058, 10.005, 17.96], [6.187, 8.376, 23.718], [4.437, 3.165, 21.746], [7.939, 8.42, 21.764], [6.169, 7.232, 20.069], [4.444, 2.069, 18.1], [6.183, 5.566, 23.763], [6.182, 0.32, 23.77], [4.642, 7.464, 17.971], [6.143, 2.016, 20.108], [2.641, 5.977, 18.3], [4.472, 8.615, 19.632], [6.166, 5.96, 18.274], [6.232, 9.747, 19.78], [4.436, 0.638, 21.949], [9.612, 5.972, 18.262], [0.919, 3.453, 19.623], [4.435, 9.673, 23.346], [0.935, 0.639, 21.95], [0.935, 4.42, 23.336], [7.91, 3.438, 19.631], [4.438, 8.418, 21.762], [6.266, 0.744, 18.418], [7.934, 4.418, 23.334], [1.071, 2.126, 18.077], [2.686, 0.322, 23.767], [7.856, 2.054, 18.186], [6.904, 8.416, 15.543], [2.658, 4.522, 19.853], [2.687, 7.008, 22.243], [9.682, 3.126, 23.709], [9.731, 2.024, 20.032], [1.048, 10.1, 18.052], [4.425, 3.445, 19.641], [0.926, 8.652, 19.592], [9.689, 8.379, 23.719], [7.998, 8.61, 19.582], [9.671, 4.551, 19.784], [2.704, 9.785, 19.957], [7.936, 5.894, 21.951], [9.685, 1.757, 22.238], [6.248, 0.614, 16.343], [9.687, 7.01, 22.244], [2.687, 5.567, 23.764], [4.34, 10.064, 18.036], [9.721, 9.771, 19.801], [9.671, 7.249, 20.052], [2.696, 2.009, 20.128], [2.687, 3.127, 23.702], [0.931, 3.166, 21.752], [9.687, 0.322, 23.771], [2.686, 1.756, 22.232], [7.935, 3.167, 21.749], [4.399, 4.793, 18.051], [9.685, 5.567, 23.764], [0.937, 5.891, 21.95], [0.839, 7.331, 18.038], [0.936, 8.417, 21.762], [9.763, 0.796, 18.302], [0.936, 9.673, 23.345], [6.186, 7.009, 22.242], [6.184, 3.124, 23.703], [2.688, 0.746, 18.574], [6.158, 4.552, 19.828], [7.871, 4.737, 18.014], [4.437, 5.892, 21.945], [2.686, 8.379, 23.716], [8.142, 10.224, 15.585], [0.879, 7.233, 15.421], [9.641, 1.136, 16.304], [0.183, 3.423, 15.901], [4.036, 5.65, 14.783], [5.994, 5.582, 16.049], [4.244, 7.711, 14.246], [5.636, 3.0, 16.113], [2.815, 6.264, 16.348], [9.566, 5.802, 16.142], [9.072, 1.978, 11.89], [4.556, 10.219, 14.281], [4.997, 9.08, 16.116], [2.44, 3.53, 12.214], [7.755, 6.507, 15.06], [7.913, 7.257, 18.068], [8.744, 0.052, 13.244], [0.241, 9.051, 12.121]]}, "structure_after_r2SCAN": {"cell_angstrom": [10.5, 10.5, 29.0], "elements": "Si O O O O O Si Si Si O O Si O O O O Si O Si O O Si Si O O O Si O O Si O O Si Si O Si O Si O O Si Si Si O O O O O Si O O O O O O O O O Si O O O Si O Si O Si O O O Si O Hf Hf Hf O O O O O O O O O O O O Hf Hf Hf O O Hf Hf Hf O Hf Hf O Hf Hf O O O O O Hf O O O Hf Hf O Hf O O O Hf O Hf O O O O O O O O Hf O O O O O O Hf Hf Hf O Hf O O O O Dy Sr O Sr Dy O O Sr O O Sr O Dy O Dy O O O", "tags": "111000101110100101011000000101000111100011001001010100101011011010010101222211222112211111121122212121211122111121112212211112222212212122211122111111111111111111", "positions_angstrom": [[6.886, 8.053, 11.215], [9.384, 5.231, 9.739], [4.546, 10.198, 9.942], [1.648, 9.165, 5.607], [3.771, 7.743, 5.229], [7.476, 1.032, 5.87], [1.234, 4.2, 12.687], [8.667, 5.42, 8.284], [6.352, 5.124, 11.713], [1.856, 4.924, 13.979], [6.721, 3.852, 10.649], [5.131, 8.196, 6.016], [8.394, 8.001, 11.772], [7.151, 5.95, 8.164], [3.136, 3.356, 7.173], [1.119, 4.356, 17.698], [9.757, 3.975, 6.261], [6.433, 6.532, 10.884], [4.71, 3.02, 7.145], [4.702, 2.332, 11.311], [1.512, 4.602, 9.21], [0.182, 9.459, 6.223], [2.316, 7.725, 5.926], [6.136, 0.165, 7.893], [9.752, 8.157, 5.886], [8.655, 4.036, 7.45], [6.038, 0.501, 6.333], [2.005, 9.572, 9.99], [9.465, 2.635, 5.456], [0.463, 5.667, 10.056], [4.958, 1.707, 6.207], [1.26, 6.576, 5.506], [10.224, 6.617, 6.071], [3.464, 9.145, 10.51], [4.318, 3.16, 13.93], [5.793, 2.595, 10.16], [7.244, 5.131, 13.023], [5.891, 5.716, 7.175], [1.317, 1.88, 8.474], [0.708, 3.971, 6.978], [6.087, 10.339, 9.459], [4.021, 3.367, 12.368], [0.189, 0.71, 8.633], [9.818, 6.382, 7.642], [5.891, 8.789, 12.237], [0.458, 9.828, 7.799], [9.933, 0.17, 5.508], [6.714, 1.22, 10.149], [9.016, 1.282, 6.224], [10.558, 3.147, 13.032], [6.062, 6.858, 6.001], [10.251, -0.016, 10.05], [9.345, 1.273, 7.844], [4.539, 5.926, 8.066], [3.733, 7.656, 9.898], [2.402, 7.455, 7.536], [9.518, 8.028, 14.21], [9.585, 5.311, 5.333], [0.585, 8.944, 10.444], [0.533, 7.363, 9.92], [4.741, 8.423, 7.587], [3.332, 9.026, 12.084], [9.343, 8.82, 12.827], [5.104, 2.772, 8.689], [4.529, 8.824, 13.169], [5.697, 9.625, 5.51], [1.774, 3.389, 8.043], [0.722, 5.342, 11.602], [5.662, 4.224, 6.575], [4.751, 4.846, 12.062], [3.788, 7.325, 8.343], [6.911, 9.011, 9.868], [4.613, 3.964, 23.05], [8.113, 9.216, 23.068], [6.362, 1.3, 21.953], [8.113, 0.184, 21.676], [2.918, 6.833, 19.698], [8.223, 9.59, 17.698], [6.364, 7.922, 23.437], [4.614, 2.711, 21.465], [8.116, 7.966, 21.483], [6.374, 6.79, 19.798], [4.589, 1.654, 17.832], [6.36, 5.111, 23.483], [6.359, -0.135, 23.489], [4.883, 7.074, 17.728], [6.307, 1.585, 19.828], [2.79, 5.569, 18.056], [4.65, 8.198, 19.386], [6.336, 5.535, 18.039], [6.418, 9.312, 19.527], [4.613, 0.184, 21.668], [9.787, 5.544, 18.012], [1.099, 3.016, 19.36], [4.612, 9.218, 23.065], [1.112, 0.185, 21.669], [1.112, 3.965, 23.055], [8.086, 3.007, 19.361], [4.615, 7.964, 21.482], [6.437, 0.327, 18.185], [8.111, 3.964, 23.054], [1.251, 1.699, 17.8], [2.863, -0.132, 23.486], [8.026, 1.636, 17.915], [7.004, 8.059, 15.273], [2.824, 4.101, 19.596], [2.864, 6.554, 21.962], [9.859, 2.672, 23.428], [9.912, 1.589, 19.748], [1.216, 9.662, 17.772], [4.577, 3.021, 19.375], [1.088, 8.234, 19.336], [9.866, 7.924, 23.439], [8.166, 8.167, 19.306], [9.857, 4.112, 19.509], [2.859, 9.357, 19.694], [8.113, 5.439, 21.67], [9.862, 1.302, 21.957], [6.374, 0.227, 16.108], [9.864, 6.555, 21.963], [2.864, 5.113, 23.483], [4.522, 9.658, 17.829], [9.886, 9.34, 19.524], [9.821, 6.812, 19.769], [2.863, 1.58, 19.85], [2.864, 2.672, 23.421], [1.108, 2.712, 21.471], [9.864, -0.133, 23.49], [2.863, 1.301, 21.952], [8.112, 2.712, 21.468], [4.542, 4.381, 17.764], [9.862, 5.112, 23.483], [1.114, 5.437, 21.669], [0.994, 6.906, 17.798], [1.113, 7.963, 21.481], [9.949, 0.374, 18.039], [1.113, 9.219, 23.064], [6.363, 6.555, 21.962], [6.362, 2.67, 23.422], [2.851, 0.316, 18.312], [6.314, 4.109, 19.55], [8.049, 4.323, 17.757], [4.614, 5.437, 21.664], [2.863, 7.925, 23.435], [8.246, 9.87, 15.419], [1.023, 6.951, 15.244], [9.822, 0.75, 16.049], [0.379, 3.039, 15.667], [4.229, 5.384, 14.626], [6.147, 5.198, 15.82], [4.374, 7.418, 13.959], [5.686, 2.576, 15.873], [3.014, 6.083, 16.146], [9.769, 5.421, 15.9], [9.065, 1.747, 11.857], [4.478, 9.945, 14.279], [5.119, 8.646, 15.946], [2.469, 3.397, 11.936], [7.918, 6.164, 14.954], [8.08, 6.842, 17.739], [8.742, -0.207, 13.127], [0.275, 8.926, 12.019]]}, "notes_on_the_results": {"known_limit": "Where our DFT code holds a lanthanide's 4f shell in the core, it uses pslibrary's PAW files with an added f projector. That projector was set by agreement with VASP, so a repeat in VASP isn't wholly independent. "}, "run_times": ["melt and quench of 2 cells with the learned potential PET-MAD, 64 runs (162 atoms): 2,756 to 5,917 s each on 4 vCPUs (AMD EPYC, Intel Xeon).", "r²SCAN relaxation in our DFT code, 128 runs (162 atoms): 117 to 657 s each on 16 vCPUs (AMD EPYC, Intel Xeon).", "HSE06 single point in our DFT code, 3 runs (162 atoms): 577 to 1,061 s each on 16 vCPUs (AMD EPYC, Intel Xeon)."]}